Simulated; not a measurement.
{"formula": "ErTiSi", "space_group": "P4/nmm", "property": "Bader charges", "method": {"name": "r²SCAN, with Bader's analysis of the density", "program": "our DFT code", "known_error": "In our tests on ten compounds of lanthanides with 4f in the core, our DFT code's charge on the lanthanide was 0.03 to 0.08 e higher than VASP's, and no other element's differed by more."}, "notes": ["A Bader charge is not an oxidation state: in a salt it's usually smaller, and in an alloy it also counts how the atoms share the space.", "Our own script averages the atoms' charges, and gives any maximum of the density on a bond between two like atoms of a non-metal or metalloid to those atoms.", "Electrons between the atoms, as in an electride, count as an atom's unless the density has a maximum there.", "The remaining notes are on the crystal's structure and ground state.", "Er is calculated as trivalent, with its 4f electrons held in the core, so their moment and levels are left out. Its PAW file is pslibrary's, regenerated with an added f projector that was set by agreement with VASP.", "r²SCAN can give a metal moments that are too large, or that the real one lacks, and can choose the wrong order."], "values": {"mean_charges_e": {"Er": 1.42, "Ti": 0.84, "Si": -2.26}, "mean_basin_volumes_Å3": {"Er": 17.6, "Ti": 13.5, "Si": 29.1}}, "structure": {"origin_choice": 2, "cell": {"a": 3.993, "c": 7.561}, "sites": [["Er", "2c", 0.25, 0.25, 0.3481], ["Ti", "2a", 0.75, 0.25, 0], ["Si", "2c", 0.25, 0.25, 0.7588]], "relaxed_in": "r²SCAN", "starting_structure": "a calculated one from the Materials Project"}, "ground_state": {"method": "r²SCAN", "program": "our DFT code", "energy_above_hull_meV_per_atom": 0, "magnetic_order_without_4f_moments": "ferromagnetic"}, "run_times": {"this_property": ["Our DFT code, r²SCAN single point with Bader charges (6 atoms, 784 k-points, spin-polarised): 59 s on 4 vCPUs (AMD EPYC)."]}}